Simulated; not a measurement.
{"formula": "Ga2O3", "space_group": "C2/m", "property": "the gap in a hybrid made for molecules, with unscreened exchange at long range", "method": {"name": "a long-range corrected hybrid, starting from the crystal as relaxed in r²SCAN", "program": "dft", "settings": {"hybrid": "LC-wPBE"}, "run_in": "LC-ωPBE", "as_run": ["The DFT code calculated the crystal as relaxed in r²SCAN, with no atom moved, in LC-ωPBE, which has no exact exchange at short range and 100% at long range, on PBE."], "in_general": "CAM-B3LYP (Yanai et al., 2004) and LC-ωPBE (Vydrov and Scuseria, 2006) lack a crystal's screening. Spin–orbit coupling and zero-point motion are left out. Allowing for those, in our tests CAM-B3LYP's gaps were 1 to 3 eV too wide in semiconductors and main-group oxides, and LC-ωPBE's 4 to 5, reaching 5 and 7 with partly filled d shells. CAM-B3LYP was within about 1 eV in alkali halides and alkaline-earth fluorides. The DFT code gives the levels and the moments. Our own scripts find the band edges, taking levels between the k-mesh's points from a like hybrid of shorter range."}, "notes": ["The DFT code calculated the crystal as relaxed in r²SCAN, with no atom moved, in LC-ωPBE, which has no exact exchange at short range and 100% at long range, on PBE."], "values": {"band_gap_by_LC-ωPBE_in_eV": 9.76}, "structure": {"cell": {"a": 12.257, "b": 3.039, "c": 5.808, "beta": 103.8}, "sites": [["Ga", "4i", 0.0905, 0, 0.2948], ["Ga", "4i", 0.3413, 0, 0.1855], ["O", "4i", 0.1642, 0, 0.6091], ["O", "4i", 0.1733, 0, 0.0635], ["O", "4i", 0.4963, 0, 0.7562]], "relaxed_in": "r²SCAN", "starting_structure": "a measured one from the Crystallography Open Database"}, "notes_on_the_results": {"notes": ["Band gap (LC-ωPBE): 9.76 eV, direct, at Γ. r²SCAN's own gap is 3.02 eV, from a point near k = (1, 0.1, −0.5) to Γ, and its least direct gap is 3.05 eV. Here k is in the reciprocal axes of the conventional cell."]}, "run_times": {"this_calculation": ["LC-ωPBE single point (10 atoms, 72 k-points): 16 s on 16 vCPUs (AMD EPYC).", "The DFT code, double-range-separated hybrid single point with band energies (10 atoms, 72 k-points, bands at 5 k-points): 39 s on 16 vCPUs (Intel Xeon).", "Together these used 15 vCPU-minutes."]}}